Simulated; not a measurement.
{"fragment": "H2", "formula": "H2", "covered_by": "CH*, 8 in the cell, or 7.8 a nm²", "face": "Ir(111)", "about": "Part of a network of reactions for the thermal atomic layer deposition of Ir on itself. The slab was cut from the crystal at rev-vdW-DF2's lattice (a = 3.859 Å), and is 11.1 Å thick, with its lowest 67% of atoms held. In rev-vdW-DF2's tests of this slab with Cl, CO and an adatom, a finer k-mesh than the energies' moved an energy of adsorption by up to 0.02 eV (1.0%), a wider cell (where the site was the same) by 0.05 eV (2.3%), and more held layers by 0.06 eV (2.9%), where the percentages are of those energies' mean size.", "method": "Plane-wave PAW DFT in our DFT code. rev-vdW-DF2 made the structures and vibrations, from starts that learned potentials proposed, and r²SCAN+rVV10, optB88-vdW and RPBE are single points on those structures. optB88-vdW is close kin to rev-vdW-DF2, so their agreement shows little. RPBE has no dispersion, so it binds large fragments too weakly, to the slab and to each other. A star marks what is adsorbed. Energies are electronic, with no zero-point energy unless they say so. PET-MAD ran with D3 dispersion. The slab is Ir96, with its lowest 64 atoms held, in a cell of 1.03 nm² by 27.5 Å, with a dipole correction. Its k-mesh is 2×2 shifted for structures and 3×3 shifted for energies, which are extrapolated from a Gaussian smearing of 0.2 eV. Each energy had a search for lower electronic states. rev-vdW-DF2's also tested for a magnet, and the other methods have spin only where it found one. In a bond or a structure the slab's atoms are marked (s) and the layer's (l), and z is from the slab's highest atom under the layer alone. Atoms count as bonded within 1.22 times the sum of their covalent radii plus 0.1 Å, and hollows of different stacking aren't told apart. Wavenumbers are with the slab held still, so by the reduced mass the stretch of a bond to one of its atoms is too low, by up to about half where that atom is much the lighter. The layer is held still too, so the stretch of a heavy atom's bond to one of its light atoms can be several times too low. The layer's copies are spectators, and whatever the equation names is added to them. Every structure has that same count, which stay whole on the slab but are arranged anew, and its energy is taken against the layer alone, as its own search arranged it, which needn't be the lowest way. What is added can squeeze the spectators into the rest of a small cell, which can cost more than on a wide face at this coverage. Only a metal atom that is added, bare or in a complex, may bond to spectators, and not if one of its ligands is their like. Any other bond to one counts as another species, and so as another step. Whether such a layer would form, or last at a process's temperature, isn't tested here.", "the_layer_alone_in_rev-vdW-DF2": {"copies_by_their_bonds": {"C to 3 Ir": 8}}, "known_errors": ["Against 9 binding energies of H, O and small molecules on Ru, Rh and Ir, derived from measurements, the mean absolute error was 0.33 eV (29% of the mean size) in rev-vdW-DF2, 0.49 (43%) in r²SCAN+rVV10, 0.33 (29%) in optB88-vdW and 0.29 (25%) in RPBE. In rev-vdW-DF2, all of them were too strong. RPBE's error is mostly that of NH₃ and two alkanes, which it binds too weakly or not at all. In rev-vdW-DF2, 7 differences between them of over 0.2 eV (0.61 on average) were 25% off, and 100% had the right sign. So rev-vdW-DF2 missed our pass mark (0.2 eV and 25%, with differences under 50% off and 85% right in sign). Trends between faces are barely tested. No measured case had a halogen, a precursor or a large ligand, or was on Mo or a compound.", "That check is of clean faces. Among spectators only two values were checked, water's binding among O on Ru and CO's barrier to burning among O on Rh (with 0.44 of a layer, against the measured 0.5), and the mean absolute error was 0.18 eV (20% of the mean size) in rev-vdW-DF2, 0.33 (37%) in r²SCAN+rVV10, 0.18 (21%) in optB88-vdW and 0.27 (30%) in RPBE. These are too few for a pass.", "A lower arrangement may exist. A fragment that is no step's reactant has seldom had such a start.", "Of 161 random states and tops on covered faces, a search twice as long from another seed found one lower by over 0.1 eV for 29 (18%), by 1.12 eV at most, and only a higher one for 25. It found one for 1 of the 2 that had none.", "In 14 random cases with no spin in the narrower cells, VASP's r²SCAN+rVV10 gave the saddles' heights over their two ends within 0.008 eV of this program's on average (1.0% of their mean size), and 0.04 eV at worst."], "search": "The learned potential PET-MAD relaxed 56 starts, and then 32 changes to the lowest. The starts brought the free molecule down onto the layer or into a hole in it, or took its poses from the clean face, so a lower form may lie behind a barrier. Another learned potential relaxed the lowest again. DFT relaxed 5 of the proposed structures.", "reaction": "H2(g) → H2*", "its_energy_eV": {"covered": {"rev-vdW-DF2": -0.13, "r²SCAN+rVV10": -0.15, "optB88-vdW": -0.16, "RPBE": -0.08, "range": "0.08 eV, 62% of their mean size (0.03 eV without RPBE)", "signs": "agree"}, "clean": {"rev-vdW-DF2": -0.05, "r²SCAN+rVV10": -0.06, "optB88-vdW": -0.06, "RPBE": 0.02}}, "rise_from_the_clean_face_eV": {"rev-vdW-DF2": -0.08, "r²SCAN+rVV10": -0.1, "optB88-vdW": -0.1, "RPBE": -0.1, "range": "0.02 eV, of values near zero (0.02 eV without RPBE)", "signs": "agree"}, "in_rev-vdW-DF2": {"bonded": "it lies clear of the slab", "bonded_on_the_clean_face": "no bond to the slab", "bonds_to_the_slab_Å": "none, and the nearest contact is 3.01 Å", "own_bonds_Å": {"H1–H2": 0.76}, "bader_charge_e": -0.01, "bader_charges_e": {"H1": 0.01, "H2": -0.03}, "work_function_eV": {"the_layer_alone": 4.19, "with_it": 4.19}, "wavenumbers_cm-1": "78 91 127 224 236 4204", "to_the_nearest_spectators_Å": ["H1–C(l) 3.49", "H1–C(l) 3.51", "H1–C(l) 3.52"], "structure_Å": "H1 0.00 0.00 2.75; H2 -0.01 -0.10 3.50; C(l) 2.72 -1.51 1.17; C(l) -2.75 -1.50 1.17; C(l) -0.02 -3.17 1.21"}, "run_times": ["a search for a fragment's layers with the learned potential PET-MAD (136 atoms): 1,180 s on 16 vCPUs (AMD EPYC).", "anneals by molecular dynamics, and relaxations with a learned potential, and not DFT (112 atoms): 98 s on one shared H100.", "relaxations with a learned potential, and not DFT, 2 runs (112 to 114 atoms): 1 to 2 s each on one shared H100.", "rev-vdW-DF2 relaxation of a slab in our DFT code, 10 runs (112 to 114 atoms): 65 to 666 s each on 16 vCPUs (AMD EPYC, Intel Xeon).", "rev-vdW-DF2 single point on a slab in our DFT code, with a search for lower electronic states, 3 runs (112 to 114 atoms): 88 to 672 s each on 16 vCPUs (AMD EPYC, Intel Xeon).", "a search for a fragment's poses with the learned potential PET-MAD (98 atoms): 132 s on 16 vCPUs (AMD EPYC).", "a search for a fragment's poses among spectators with the learned potential PET-MAD (114 atoms): 201 s on 16 vCPUs (Intel Xeon).", "r²SCAN+rVV10 single point on a slab in our DFT code, with a search for lower electronic states, 2 runs (112 to 114 atoms): 234 to 308 s each on 16 vCPUs (AMD EPYC).", "optB88-vdW single point on a slab in our DFT code, with a search for lower electronic states, 2 runs (112 to 114 atoms): 85 to 124 s each on 16 vCPUs (AMD EPYC).", "RPBE single point on a slab in our DFT code, with a search for lower electronic states, 2 runs (112 to 114 atoms): 56 to 188 s each on 16 vCPUs (AMD EPYC, Intel Xeon).", "rev-vdW-DF2 force constants of an adsorbate by finite differences in our DFT code (114 atoms): 905 s on 16 vCPUs (Intel Xeon)."]}